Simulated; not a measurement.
{"material": "amorphous Ta₅₆W₂₅Ge₁₉ oxide", "family": "optical oxide films and glasses", "design": {"base": "Ta", "second": "Ge", "second_percent": 19, "third": "W", "third_percent": 25, "fourth": null, "fourth_percent": 0}, "nominal_atomic_percent": {"Ge": 5.38, "O": 71.67, "Ta": 15.86, "W": 7.08}, "method": "One cell of this glass, which learned potentials quenched from the melt and DFT then relaxed. One cell's values scatter about the glass's. Springs kept the hot anions from pairing. So fast a quench leaves more disorder than a real glass has, and the composition may really crystallise or unmix. VASP then calculated the cells in r²SCAN+rVV10 at one k-point, without spin. A learned potential proposes how the ions follow a strain or a field, and directions in which it slides are pinned. That can leave one cell's modulus a fifth too high. The moduli are Voigt's averages, an upper bound. Neighbours are counted within 1.32 times the cation's usual distance to its three nearest anions, and their means are over the cations. The mean bond length averages each kind of bond's median. The formation energy is from the elements' crystals and molecules, with no correction. The electrons' responses are plain r²SCAN's. The spectrum is of independent electrons on a finer mesh, with the empty bands raised by HSE06's shift. Tauc's line is fitted where α is 30,000 to 200,000 per cm, and no gap is given where it ends well below the cells' lowest transitions. The index is at 633 nm, from ε∞ in a finite field, with that spectrum's dispersion.", "check_against_measurements": {"summary": "Against measurements on dense films and bulk glasses of oxides and oxynitrides, this method's mean error, and its root-mean-square error in a change, were: density 1% low and 5% (45 cases); Young's modulus 18% low and 21% (29 cases); index 1% high and 3% (34 cases); dielectric constant κ 3% low and 37% (76 cases); Tauc gap 13% low and 23% (31 cases, and 1 with no value). Over amorphous materials of all sorts, they were 1% high and 2% for 50 bond lengths, and 1% high and 13% for 53 coordination numbers. No formation energy or thermal conductivity was compared.", "properties": {"density": {"bar": "met", "least_change_taken_as_resolved": "12%"}, "Young's modulus": {"bar": "missed, with an error in a change of 21% (23% among films), against a bar of 11% and 64% for predicting no change", "least_change_taken_as_resolved": "26%"}, "refractive index": {"bar": "missed, with an error in a change of 4.1% among films, against a bar of 3.5% and 19% for predicting no change", "least_change_taken_as_resolved": "7%"}, "dielectric constant κ": {"bar": "missed, with an error in a change of 37% (45% among films), against a bar of 15% and 90% for predicting no change", "least_change_taken_as_resolved": "57%"}, "Tauc gap": {"bar": "missed, with an error in a change of 23%, against a bar of 9% and 39% for predicting no change", "least_change_taken_as_resolved": "26%"}, "mean bond length": {"bar": "missed, with an error in a change of 2.7% among films, against a bar of 2% and 22% for predicting no change", "least_change_taken_as_resolved": "4%"}, "mean coordination number": {"bar": "missed, with an error in a change of 13% (15% among films), against a bar of 10% and 69% for predicting no change", "least_change_taken_as_resolved": "17%"}}}, "atoms_in_the_cell": {"Ge": 5, "O": 71, "Ta": 16, "W": 7}, "density_g_per_cm3": 6.11, "youngs_modulus_gpa": 68.405, "mean_coordination": 5.286, "mean_bond_length_angstrom": 1.899, "formation_energy_ev_per_atom": -2.586, "bulk_modulus_gpa": 48.513, "shear_modulus_gpa": 27.038, "failures": [], "structure_from_the_learned_potential": {"cubic_cell_side_angstrom": 11.608, "positions_angstrom": {"Ge": [[3.062, 0.592, 11.311], [1.904, 7.007, 5.712], [5.51, 6.909, 0.37], [2.877, 3.829, 5.54], [10.741, 7.814, 10.781]], "O": [[1.445, 11.577, 10.807], [0.715, 7.067, 4.339], [10.686, 1.829, 3.913], [2.157, 4.433, 3.811], [6.369, 7.901, 6.632], [9.943, 10.881, 10.273], [2.884, 6.577, 2.106], [8.083, 9.971, 1.888], [9.095, 7.168, 6.972], [4.921, 8.762, 4.586], [3.245, 0.056, 1.348], [10.588, 1.084, 0.352], [7.678, 8.329, 4.378], [0.272, 3.41, 1.875], [6.881, 2.803, 7.03], [11.187, 6.199, 11.089], [10.027, 0.485, 6.023], [6.528, 3.825, 3.122], [4.224, 11.524, 10.208], [7.965, 0.634, 0.017], [11.068, 8.102, 9.108], [3.514, 9.104, 11.121], [1.525, 2.725, 5.528], [4.152, 6.007, 11.345], [4.013, 3.484, 6.929], [5.909, 11.029, 3.146], [9.042, 9.529, 7.961], [6.564, 5.596, 0.87], [9.869, 10.844, 3.821], [10.242, 8.925, 5.345], [11.428, 9.112, 0.09], [5.383, 3.562, 11.108], [8.19, 0.929, 2.702], [0.06, 9.945, 7.136], [1.044, 10.982, 4.508], [0.644, 11.008, 1.826], [4.395, 4.063, 4.555], [3.039, 4.578, 9.392], [8.963, 8.238, 10.689], [4.314, 6.885, 7.725], [7.053, 10.356, 9.71], [3.735, 11.591, 4.249], [9.11, 6.165, 4.506], [10.725, 5.628, 1.863], [6.763, 5.256, 5.71], [2.969, 2.322, 11.197], [8.134, 2.737, 4.852], [1.708, 4.709, 0.153], [4.696, 9.366, 8.599], [5.127, 10.592, 6.332], [8.617, 4.738, 7.969], [5.117, 8.086, 1.698], [7.401, 0.007, 5.131], [4.156, 4.062, 1.647], [5.971, 1.732, 1.411], [11.197, 4.521, 4.23], [8.234, 2.538, 9.639], [0.486, 7.088, 6.827], [1.837, 1.636, 3.061], [10.123, 7.984, 2.701], [2.522, 5.392, 6.467], [5.854, 4.713, 8.692], [10.555, 3.564, 11.11], [5.488, 1.765, 5.101], [2.863, 9.347, 2.917], [2.802, 8.448, 6.335], [5.969, 8.094, 10.773], [5.789, 10.525, 0.379], [5.184, 6.158, 3.248], [8.179, 3.263, 0.823], [3.267, 6.789, 4.491]], "Ta": [[0.557, 2.911, 3.809], [10.762, 6.273, 3.664], [4.075, 5.078, 7.957], [10.73, 8.255, 7.256], [6.834, 11.593, 1.528], [8.962, 9.235, 3.336], [6.326, 3.63, 1.199], [8.927, 1.073, 4.402], [6.403, 3.538, 4.948], [4.637, 8.673, 6.84], [7.757, 6.938, 5.719], [11.564, 11.036, 0.145], [2.27, 11.438, 3.007], [9.082, 2.06, 11.334], [3.552, 4.162, 11.205], [11.105, 10.679, 5.481]], "W": [[7.381, 3.682, 8.447], [5.529, 11.581, 4.867], [4.049, 8.067, 3.213], [4.942, 9.727, 10.452], [11.555, 4.618, 0.551], [3.67, 5.238, 2.992], [8.69, 9.757, 9.662]]}}, "structure_relaxed_by_dft": {"cubic_cell_side_angstrom": 11.558, "positions_angstrom": {"Ge": [[3.0, 0.593, 11.281], [1.91, 6.992, 5.714], [5.498, 6.892, 0.332], [2.939, 3.862, 5.44], [10.583, 7.729, 10.771]], "O": [[1.39, 11.503, 10.791], [0.721, 7.092, 4.346], [10.599, 1.882, 3.948], [2.092, 4.506, 3.763], [6.331, 7.891, 6.595], [9.883, 10.835, 10.24], [2.817, 6.58, 1.958], [8.07, 9.962, 1.836], [9.021, 7.076, 6.967], [4.929, 8.871, 4.553], [3.206, 0.063, 1.37], [10.503, 1.009, 0.495], [7.591, 8.284, 4.338], [0.318, 3.412, 1.895], [6.789, 2.671, 7.068], [10.926, 6.07, 11.011], [9.948, 0.501, 6.051], [6.494, 3.8, 3.179], [4.168, 11.501, 10.167], [7.895, 0.649, 11.552], [10.964, 7.988, 9.102], [3.469, 9.073, 11.138], [1.592, 2.763, 5.524], [4.163, 5.985, 11.197], [4.415, 3.621, 6.62], [5.879, 10.943, 3.105], [8.983, 9.458, 7.927], [6.545, 5.589, 0.886], [9.801, 10.814, 3.849], [10.156, 8.85, 5.349], [11.31, 8.999, 0.132], [5.445, 3.53, 11.036], [8.142, 0.958, 2.716], [0.031, 9.856, 7.141], [1.002, 10.925, 4.535], [0.632, 10.876, 1.859], [4.329, 3.949, 4.295], [3.231, 4.4, 9.204], [8.826, 8.199, 10.65], [4.326, 6.913, 7.788], [6.977, 10.372, 9.64], [3.686, 11.44, 4.258], [9.014, 6.121, 4.441], [10.941, 5.696, 1.888], [6.633, 5.245, 5.728], [2.914, 2.322, 11.151], [7.971, 2.706, 4.906], [1.729, 4.719, 0.03], [4.639, 9.354, 8.613], [5.106, 10.588, 6.419], [8.732, 4.525, 7.66], [5.105, 8.078, 1.672], [7.354, 11.5, 5.109], [4.134, 4.065, 1.566], [5.911, 1.75, 1.424], [11.123, 4.541, 4.28], [8.322, 2.542, 9.606], [0.495, 7.007, 6.834], [1.799, 1.62, 3.102], [10.038, 7.969, 2.69], [2.645, 5.383, 6.418], [6.047, 4.796, 8.632], [10.601, 3.447, 11.078], [5.415, 1.664, 5.034], [2.82, 9.291, 2.897], [2.813, 8.416, 6.33], [5.963, 8.087, 10.698], [5.743, 10.498, 0.398], [5.109, 6.161, 3.199], [8.176, 3.269, 0.866], [3.234, 6.822, 4.406]], "Ta": [[0.54, 2.942, 3.823], [10.729, 6.29, 3.659], [4.277, 5.105, 7.862], [10.657, 8.167, 7.251], [6.807, 0.032, 1.528], [8.878, 9.221, 3.324], [6.326, 3.643, 1.288], [8.844, 1.105, 4.442], [6.196, 3.488, 5.051], [4.639, 8.697, 6.857], [7.712, 6.874, 5.67], [11.467, 10.932, 0.185], [2.213, 11.368, 3.013], [9.075, 2.049, 11.335], [3.648, 4.104, 11.068], [11.008, 10.625, 5.501]], "W": [[7.473, 3.624, 8.364], [5.478, 11.433, 4.844], [4.072, 8.078, 3.21], [4.892, 9.717, 10.456], [0.019, 4.586, 0.517], [3.579, 5.266, 2.867], [8.601, 9.731, 9.624]]}}, "run_times": ["melt and quench on the learned potential PET-MAD-S 1.6, 5 runs (99 to 102 atoms): 8,403 to 9,998 s each on 4 vCPUs (AMD EPYC).", "r²SCAN+rVV10 relaxation in VASP, 6 runs (99 to 102 atoms): 1,021 to 2,300 s each on 16 vCPUs (AMD EPYC).", "r²SCAN response to a field in VASP, 4 runs (99 to 102 atoms): 1,835 to 3,441 s each on 16 vCPUs (AMD EPYC, Intel Xeon).", "r²SCAN response to a field in VASP (again, by damped steps, as the Born charges had missed their sum rule) (99 atoms): 3,712 s on 16 vCPUs (AMD EPYC).", "r²SCAN+rVV10 force constants in VASP, 4 runs (99 to 102 atoms): 990 to 2,178 s each on 16 vCPUs (AMD EPYC, Intel Xeon).", "r²SCAN+rVV10 elastic constants in VASP, 6 runs (99 to 102 atoms): 1,850 to 2,971 s each on 16 vCPUs (AMD EPYC, Intel Xeon).", "HSE06 levels in VASP, 4 runs (99 to 102 atoms): 223 to 545 s each on 16 vCPUs (AMD EPYC, Intel Xeon).", "r²SCAN optical spectrum in VASP, 4 runs (99 to 102 atoms): 532 to 1,322 s each on 16 vCPUs (AMD EPYC, Intel Xeon).", "melt and quench on the learned potential PET-MAD-S 1.6 (with VASP's single points, to correct its pressure) (102 atoms): 10,671 s on 4 vCPUs (AMD EPYC)."]}